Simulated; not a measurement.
{"formula": "Bi2HgPdO6", "space_group": "R3", "property": "relaxed structure and formation energy", "method": {"name": "r²SCAN", "program": "dft", "known_error": "On oxides and halides in our tests, it missed measured formation enthalpies by 0.07 eV per atom and volumes by 1% on average. Its competing phases and elements may have used any of our builds. Put on one zero, their energies agreed within 0.13 meV per atom in nine of ten, but about one magnetic run in fifty ended in another state."}, "notes": ["A learned potential took the relaxation's first steps, and DFT finished it. No distortion of lower symmetry was looked for, except any that an order of spins or orbitals brings, so the crystal may be unstable against one.", "The values with spin–orbit coupling rest on a further run, with no atom moved. All the others leave it out. In our tests on four compounds of Pb, formation energies lay 0.12 eV per atom below measured enthalpies on average without the coupling, and 0.03 below with it.", "The hull is built from a list of measured and predicted phases of these elements, in the same method. Most of those were relaxed by a learned potential and then loosely by DFT, which in a few left the potential's cell as it was.", "In our tests the cohesive energies of 22 transition metals missed by 0.4 eV per atom on average, and a compound carries its elements' errors in proportion.", "Without spin–orbit coupling, which lowers free atoms of Tl, Pb, Bi and Po, the cohesive energy is too high.", "A label such as Bi1 counts that element's sites, in the structure's order.", "Our list of phases has no other structure of this formula, so none was compared."], "caution": "Some of these results are doubtful; see the notes after them.", "structure": {"cell": {"a": 5.872, "c": 14.236}, "sites": [["Bi", "3a", 0, 0, 0], ["Bi", "3a", 0, 0, 0.4842], ["Hg", "3a", 0, 0, 0.2327], ["Pd", "3a", 0, 0, 0.6989], ["O", "9b", -0.0016, 0.4023, 0.4361], ["O", "9b", 0.0887, 0.6902, 0.274]], "relaxed_in": "r²SCAN", "before_relaxation": {"source": "a calculated one from the Alexandria database", "space_group": "R3", "cell": {"a": 5.913, "c": 14.75}, "sites": [["Bi", "3a", 0, 0, 0], ["Bi", "3a", 0, 0, 0.4833], ["Hg", "3a", 0, 0, 0.2298], ["Pd", "3a", 0, 0, 0.6946], ["O", "9b", 0.0022, 0.393, 0.4312], ["O", "9b", 0.0786, 0.6792, 0.2708]]}}, "values": {"formation_energy_eV_per_atom": -0.813, "energy_above_hull_meV_per_atom": 83, "cohesive_energy_eV_per_atom": 3.43, "band_gap_eV": 0.61, "gap_is_direct": true, "least_direct_gap_eV": 0.61, "density_g_per_cm3": 9.62, "volume_Å3_per_atom": 14.17, "magnetic_order": "none", "formation_energy_with_spin_orbit_eV_per_atom": -0.721, "band_gap_with_spin_orbit_eV": 0.57, "least_direct_gap_with_spin_orbit_eV": 0.57, "dimensions_of_bonding": 3, "is_polar": true, "nearest_neighbours_Å": {"Pd–O": 1.99, "Hg–O": 2.21, "Bi–O": 2.3}, "neighbours": {"Bi1": "6 O (3 at 2.30 and 3 at 2.46 Å)", "Bi2": "6 O (3 at 2.31 and 3 at 2.46 Å)", "Hg": "6 O (3 at 2.21 and 3 at 2.57 Å)", "Pd": "6 O (3 at 1.99 and 3 at 2.06 Å) [PdO₆ octahedron, angles 82 to 98°]", "O1": "1 Pd at 2.06 Å, 2 Bi at 2.30 and 2.46 Å and 1 Hg at 2.57 Å", "O2": "1 Pd at 1.99 Å, 1 Hg at 2.21 Å and 2 Bi at 2.31 and 2.46 Å"}, "shortest_distances_of_other_pairs_Å": {"Bi–Pd": 3.06, "Bi–Hg": 3.31, "Hg–Pd": 3.88}, "lowest_mixture_of_other_formulas": [{"formula": "Bi3Pd3O11", "space_group": "Pn-3", "share_of_atoms": 0.464, "formation_energy_eV_per_atom": -0.884, "structure_is_by_analogy": true}, {"formula": "Bi2O3", "space_group": "P2_1/c", "share_of_atoms": 0.273, "formation_energy_eV_per_atom": -1.284, "structure_is_from": "the Materials Project"}, {"formula": "HgO", "space_group": "Pnma", "share_of_atoms": 0.2, "formation_energy_eV_per_atom": -0.403, "structure_is_from": "the Materials Project"}, {"formula": "BiPd2O4", "space_group": "P-1", "share_of_atoms": 0.064, "formation_energy_eV_per_atom": -0.861, "structure_is_from": "the Materials Project"}], "energy_above_that_mixture_meV_per_atom": 83}, "notes_on_the_results": {"notes": ["With a gap as narrow as this crystal's, r²SCAN can put the wrong valley lowest, as it does in Ge.", "Through its 6 O, Bi1 shares a face with 1 Hg, edges with 3 Pd, and corners with 6 Bi (Bi–O–Bi 115 to 127°) and 3 Hg. Through its 6 O, Bi2 shares a face with 1 Pd, edges with 3 Hg, and corners with 6 Bi (Bi–O–Bi 115 to 127°) and 3 Pd. Through its 6 O, Hg shares a face with 1 Bi, edges with 3 Bi, and corners with 3 Bi and 6 Pd. Through its 6 O, Pd shares a face with 1 Bi, edges with 3 Bi, and corners with 3 Bi and 6 Hg.", "The formation energy is relative to rhombohedral Bi, solid Hg, fcc Pd (ferromagnetic in r²SCAN, unlike the real metal; the moments lower that metal by about 10 meV per Pd atom) and O₂ molecules.", "No moments survive from a start with parallel spins.", "The band gap is direct, at the zone-boundary point k = (0, 0.5, 1). Here k is in the reciprocal axes of the conventional cell.", "Spin–orbit coupling changes the gap by at most a third, and on average narrows the direct gaps by under a third of the least one, so the bands are taken not to be inverted by it.", "In our tests on compounds of Rh, Ir, Pd, Pt or Au with oxygen or a halogen, so narrow a gap in r²SCAN was typically 45 to 65% narrower than HSE06's, which may itself be too wide."]}, "run_times": {"relaxation_and_ground_state": ["The learned potential PET-MAD, first guess at the structure, which DFT may not use (10 atoms): 10 s on 4 vCPUs (Intel Xeon).", "r²SCAN single point, 4 runs (10 atoms): from 11 s (98 k-points) to 33 s (400 k-points) on 4 vCPUs (Intel Xeon), summing to 88 s.", "r²SCAN relaxation (10 atoms, 5×5×5 k-mesh, 6 steps): 26 s on 4 vCPUs (Intel Xeon).", "r²SCAN single point with band energies (10 atoms, 162 k-points, bands at 146 k-points): 15 s on 16 vCPUs (Intel Xeon).", "r²SCAN single point with band energies, 2 runs (10 atoms, 162 k-points): 22 s (bands at 24 k-points) and 23 s (bands at 30 k-points) on 4 vCPUs (Intel Xeon).", "r²SCAN+SOC single point with band energies, 2 runs (10 atoms, 98 k-points): 12 s (bands at 10 k-points) and 18 s (with a search for the band edges over many further k-points) on 16 vCPUs (Intel Xeon).", "Together these used 23 vCPU-minutes."]}}